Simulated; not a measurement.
{"material": "amorphous Hf₈₀Al₁₅Zr₅ oxynitride with 27% N", "nominal_atomic_percent": {"Al": 5.56, "Hf": 29.67, "N": 16.99, "O": 45.92, "Zr": 1.85}, "how_its_cells_were_made": "The learned potential PET-MAD-S 1.6 cooled 6 melts of about 102 atoms (starting temperature 4400 to 4500 K) at 96 to 99 K/ps, with its pressure corrected to DFT's, to 45% of their starting temperature, and then to 300 K in a few ps. VASP, in r²SCAN+rVV10 without spin, then relaxed each glass's atoms and volume at 0 K. Springs kept the hot anions from pairing. So fast a quench leaves more disorder than a real glass has, and the composition may really crystallise or unmix.", "cell": "Number 5 of 6. One cell's values scatter about the glass's.", "atoms_in_the_cell": {"Al": 6, "Hf": 29, "N": 16, "O": 45, "Zr": 1}, "structure": {"method": "A learned potential's quench, last relaxed in r²SCAN+rVV10 by our DFT code.", "cubic_cell_side_angstrom": 10.552, "positions_angstrom": {"Al": [[4.04, 0.27, 2.19], [2.49, 4.83, 9.71], [0.61, 6.04, 1.25], [10.3, 4.32, 9.28], [5.63, 6.83, 8.14], [0.52, 1.5, 9.54]], "Hf": [[8.69, 4.4, 6.05], [10.51, 2.47, 4.38], [7.7, 2.76, 8.72], [5.41, 10.1, 4.65], [8.46, 3.86, 2.22], [1.28, 9.75, 1.49], [3.16, 2.37, 5.03], [3.6, 7.79, 5.6], [5.14, 5.16, 3.18], [2.62, 2.89, 1.52], [3.18, 8.43, 9.75], [10.44, 9.35, 8.37], [8.42, 7.99, 6.19], [1.78, 5.21, 4.56], [2.53, 0.14, 6.98], [8.1, 10.32, 3.31], [5.68, 4.99, 0.11], [5.85, 8.34, 0.83], [0.48, 9.66, 4.54], [5.95, 10.08, 8.49], [6.56, 2.62, 4.57], [8.61, 0.79, 6.35], [8.57, 6.61, 9.16], [8.46, 7.04, 3.27], [3.14, 7.51, 2.39], [4.83, 4.16, 6.82], [3.94, 1.89, 9.18], [1.27, 6.65, 7.75], [8.84, 9.83, 0.59]], "N": [[1.74, 8.63, 8.28], [6.92, 3.26, 6.75], [3.69, 9.25, 1.1], [5.96, 1.63, 9.21], [7.08, 0.69, 4.95], [7.21, 3.58, 0.18], [3.82, 2.09, 7.12], [5.18, 8.24, 9.23], [4.35, 1.08, 3.96], [4.78, 6.62, 1.44], [1.57, 1.17, 5.32], [8.4, 3.46, 4.24], [5.04, 3.95, 4.81], [10.0, 9.61, 2.31], [9.92, 7.29, 7.59], [9.6, 0.63, 4.4]], "O": [[9.59, 5.77, 2.18], [2.08, 3.38, 3.53], [3.7, 10.44, 8.88], [9.83, 9.68, 6.47], [7.75, 8.43, 1.8], [5.89, 10.26, 2.35], [3.66, 6.24, 4.09], [3.93, 3.87, 9.87], [9.86, 2.73, 9.72], [2.02, 2.12, 10.17], [4.66, 6.47, 6.71], [0.07, 4.54, 5.23], [6.58, 2.79, 2.55], [10.21, 2.95, 2.4], [7.07, 5.57, 2.73], [4.33, 1.59, 0.94], [2.2, 0.91, 2.08], [7.36, 8.66, 4.38], [8.49, 0.91, 8.44], [1.56, 7.7, 0.76], [2.88, 4.29, 6.01], [1.57, 6.18, 2.77], [0.13, 10.47, 10.34], [6.82, 10.0, 10.37], [4.56, 9.53, 6.46], [1.87, 8.95, 3.22], [4.4, 8.51, 3.88], [2.1, 9.2, 5.73], [1.25, 4.62, 8.46], [7.29, 6.98, 7.61], [7.29, 9.56, 7.09], [2.9, 6.44, 9.2], [4.3, 4.04, 1.82], [8.86, 4.66, 8.27], [6.96, 6.64, 10.42], [8.13, 6.18, 5.18], [9.86, 7.95, 4.55], [10.16, 5.81, 10.23], [1.65, 4.6, 0.69], [0.89, 0.66, 8.05], [9.12, 8.48, 9.71], [9.62, 2.52, 6.43], [8.19, 0.94, 1.55], [1.85, 6.74, 5.91], [5.65, 5.12, 8.64]], "Zr": [[6.39, 1.6, 0.83]]}}, "density": {"method": "The volume that VASP's r²SCAN+rVV10 gave after the learned potential's quench.", "known_error": "It was 4% from the measured density (root mean square) in 45 oxide glasses and dense films.", "g_per_cm3": 9.01}, "thermal_conductivity": {"method": "Calculated by the harmonic theory of Allen and Feldman, in r²SCAN+rVV10 without spin, by our plane-wave PAW DFT code. That relaxed the cell's atoms again at its volume, to 0.003 eV/Å, and found its force constants by perturbation theory, at 500 eV and Γ. They were interpolated to 4×4×4 wavevectors, with the long-ranged forces of the Born charges. A mode's diffusivity sums its couplings to the others by the heat flux, and we gave that sum's delta function a Gaussian's standard deviation of 1.2 meV, which is four spacings of the lower half of the modes. The modes have Bose–Einstein statistics, and the structure is frozen at every temperature. Anharmonicity, the long free paths of sound waves, any electrons' heat and a film's interfaces are left out.", "known_error": "It usually reads low, and it failed its check on films. For about 55 bulk oxide glasses at room temperature, it gave a median 0.8 of the measured value, and 0.65 to 1.1 for eight in ten. About a quarter of those were measured as diffusivities, which we multiplied by our own heat capacities. For 19 oxide and nitride films the median was 0.8 too, but that range was 0.5 to 1.6, and it predicted the changes between one laboratory's films no better than assuming none. In–Zn and In–Ga–Zn oxides read 0.45 to 0.75, and no oxide of Hf or Zr could be checked. Other temperatures are nearly unchecked, and the cold values can be much lower still, as Si₃N₄'s was at 100 K.", "cautions": ["Some of these results are doubtful; see the notes after them."], "at_300_k_w_per_m_k": 0.828, "along_x_y_and_z_at_300_k_w_per_m_k": [0.826, 0.81, 0.848], "by_temperature_w_per_m_k": {"100 K": 0.397, "150 K": 0.55, "200 K": 0.671, "250 K": 0.762, "300 K": 0.828, "400 K": 0.913, "500 K": 0.961, "600 K": 0.99}, "notes_on_the_results": {"cautions": ["In this cell, some interpolated modes away from Γ are imaginary, and are left out."]}}, "dielectric_response": {"method": "Perturbation theory in r²SCAN+rVV10 by our DFT code, on a shifted 2×2×2 mesh, with the ions' part from the harmonic modes at Γ. One soft mode can dominate that part in a cell.", "known_error": "These weren't themselves checked against measurements. In 356 oxide cells both constants were a median 2% above those of a method in VASP, whose static constant erred by about 25% against measured oxides. That one was 1.6 to 1.8 times too high for five of nine films with much La or Zr, and only 0.4 to 0.6 of the four highest measured constants, those of Nb₂O₅, SrTa₂O₆, LaLuO₃ and a bismuth borate.", "electronic_dielectric_constant": 5.12, "static_dielectric_constant": 23.6, "mean_born_charges_e": {"Al": 3.07, "Hf": 4.85, "N": -3.16, "O": -2.52, "Zr": 4.94}}, "run_times": ["r²SCAN+rVV10 relaxation, perturbation theory with a field and Allen–Feldman sums in our DFT code (97 atoms): 763 s on 16 vCPUs (AMD EPYC)."]}